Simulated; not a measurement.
{"formula": "Mg6FeGa2", "space_group": "P-62m", "property": "plasma frequency and Fermi velocity", "method": {"name": "r²SCAN", "program": "The DFT code and BoltzTraP2 26.3.1", "known_error": "In our tests on 28 metals, its plasma frequencies missed the measured ones by 13% in the median and were mostly too high, most of all in the magnets Fe and FeSn, at 1.7 and 2.6 times the measured."}, "notes": ["BoltzTraP2 interpolated the bands from 1935 irreducible k-points. The sums over the Fermi surface are at 300 K, without spin–orbit coupling, averaged over magnetic domains. The plasma frequency is Drude's, unscreened. All electrons are taken to have one mean free path λ, which isn't calculated. Correlations that make electrons heavier are left out.", "These are the figures of the magnetic order that is given, and can change much with that order.", "The remaining notes are on the crystal's structure and ground state.", "r²SCAN puts the magnetic metals Cr, Fe and Co too low in energy beside many of their compounds, so one that has been made can seem unstable, most of all where that element is among its competing phases.", "r²SCAN can give a metal moments that are too large, or that the real one lacks, and can choose the wrong order."], "caution": "The crystal's structure or ground state is in some doubt; see the notes after the results.", "structure": {"cell": {"a": 7.979, "c": 3.096}, "sites": [["Mg", "3f", 0.3677, 0, 0], ["Mg", "3g", 0.7145, 0, 0.5], ["Fe", "1a", 0, 0, 0], ["Ga", "2d", "1/3", "2/3", 0.5]], "relaxed_in": "r²SCAN", "starting_structure": "a calculated one from the Alexandria database"}, "values": {"plasma_frequency_eV": 4.14, "rms_fermi_velocity_1e5_m_per_s": 5.74, "resistivity_times_mean_free_path_1e-16_ohm_m2": 18.4, "lowest_plasma_frequency_eV": 3.63, "highest_plasma_frequency_eV": 5.01, "resistivity_times_mean_free_path_along_best_axis_1e-16_ohm_m2": 13.8, "resistivity_times_mean_free_path_along_worst_axis_1e-16_ohm_m2": 22.1}, "ground_state": {"method": "r²SCAN", "program": "dft", "energy_above_hull_meV_per_atom": 111, "magnetic_order": "antiferromagnetic"}, "notes_on_the_results": {"notes": ["The plasma frequency is 3.63 eV in the ab plane and 5.01 along c, with a root mean square of 4.14. On their own k-mesh, these sums have 0.38 states per eV and atom at the Fermi level.", "The resistivity times λ is 22.1 × 10⁻¹⁶ Ω m² in the ab plane and 13.8 along c, with a harmonic mean of 18.4.", "The remaining notes are on the crystal's structure and ground state.", "In its magnetic order, a distortion shifts atoms by up to 0.02 Å, which is averaged out in the structure that is given."]}, "run_times": {"this_property": ["r²SCAN single point with band energies, 12 runs (18 atoms, 270 k-points, spin-polarised): from 71 s (bands at 54 k-points) to 3.2 min (bands at 645 k-points) on 16 vCPUs, summing to 26 min.", "BoltzTraP2, band interpolation and Boltzmann transport, 5 runs (18 atoms): from 7 s (16 bands, 54 irreducible k-points) to 33 s (18 bands, 1,935 irreducible k-points) on 4 vCPUs (Intel Xeon), summing to 72 s.", "Together these used 7.0 vCPU-hours."]}}